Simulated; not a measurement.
{"material": "amorphous SiO₂/largely crystalline HfO₂ with an oxide layer of 50% Ga and 50% Mo", "family": "dipole layers between amorphous silica and largely crystalline hafnia", "design": {"dopant": "Ga", "codopant": "Mo", "share": 50}, "added_cations_1e14_per_cm2": {"Ga": 3.63, "Mo": 3.63}, "method": "Learned potentials made this structure. NEP89 quenched the two films, and PET-MAD relaxed them, and then, with every mass set to 25 u, melted the middle of the stack at 5000 K, held it at 3200 K for 4.5 ps, cooled it to 1400 K in 9 ps and then to 100 K, and relaxed it. r²SCAN at 500 eV (PAW, Γ point, dipole correction) then relaxed it for up to 12 steps, towards 0.12 eV/Å. Atoms tagged 0 stayed where the potentials put them, and those tagged 2 moved as one body. The undoped stacks' and crystalline oxides' values were calculated beforehand in the DFT code, with the same PAW files. A threshold shift is the vacuum step of a blank, which is the same stack with a layer of HfO₂, less this stack's.", "check_against_measurements": "This method missed its check: for six elements, differences between mean shifts were 0.32 V off, where 0.25 was allowed and predicting no change gives 0.44. That supports a large change's direction, and not its size. The other quantities are unchecked. No measured shift was compared for Ga. No measured shift was compared for Mo.", "limits": "There is no silicon channel, gate metal or fixed charge, and the layer was put at the interface by hand. The potentials have no explicit long-range electrostatics. PET-MAD's energies favour large dipoles more than r²SCAN's do, so it probably exaggerates differences between layers. The slab's free faces can set its gap. The melt's height is fixed by an assumed volume for each oxide, which the added thickness mostly repeats.", "note": "This is one small glass. Its step scatters from glass to glass by 0.6 to 1.2 V, depending on the layer, so only the mean of many is a prediction. A state's shares are as the DFT code divides it among the atoms, and another division would give other shares.", "zero_of_the_shifts": "The blank only adds HfO₂ to HfO₂, which should shift nothing, yet its vacuum step lies 0.26 ± 0.05 V from that of the stack with no layer, for an unknown cause. So the zero of these shifts is unsure by about that much, and those from the blank were mostly more negative than the measured ones.", "threshold_shift_of_all_cells_V": {"mean": -0.004, "standard_error": 0.075, "cells": 128, "mean_from_the_stack_with_no_layer": 0.261}, "r2SCAN": {"vacuum_step_hafnia_less_silica_eV": -1.618, "slab_gap_eV": 2.739, "highest_filled_state_shares": {"O": 0.94, "Si": 0.0, "Hf": 0.04, "Ga": 0.01, "Mo": 0.02}, "lowest_empty_state_shares": {"O": 0.37, "Si": 0.0, "Hf": 0.03, "Ga": 0.0, "Mo": 0.6}, "threshold_shift_V": -0.026, "largest_force_left_eV_per_angstrom": 0.05, "dopants": {"Ga": {"effective_coordination_number": 3.99, "oxygen_bond_angstrom": 1.863, "share_of_its_oxygens_on_Si": 0.25, "share_of_its_oxygens_on_Hf": 0.56}, "Mo": {"effective_coordination_number": 4.07, "oxygen_bond_angstrom": 1.803, "share_of_its_oxygens_on_Si": 0.06, "share_of_its_oxygens_on_Hf": 0.53}}, "Si_O_Si_bridges": 46, "oxygens_on_one_Si": 4, "O_O_bonds": 0}, "structure_from_the_learned_potentials": {"cell_angstrom": [10.5, 10.5, 30.0], "elements": "O Si Si O O Si Si O O Si O O Si O O O O O Si O O O O O O O O O Si O O Si O O O Si Si O O O Si O O O Si O O Si O O Si Si Si O Si O O O O Si O O Si Si Si O Si Si O O O O O O Hf O Hf Hf O O O O Hf Hf O Hf O O O O O O Hf Hf O O Hf Hf O O Hf O O Hf Hf O O O O Hf Hf O O Hf O O Hf O O O O O Hf O O Hf O Hf O Hf O O O O Hf O O O Hf O O O O Hf O Ga Mo O O O O O Ga O O Mo O Ga O Mo Ga O O O O O O O O Mo", "tags": "01110100000101101000111101010101000000001111011110100011100101011101100111221122212122111222121122112212222111121121112212121211122222121122112111111111111111111111111111", "positions_angstrom": [[0.079, 10.281, 7.804], [7.239, 3.268, 12.641], [8.229, 5.285, 10.928], [1.204, 3.532, 9.928], [1.404, 2.57, 7.6], [6.548, 3.833, 9.105], [5.028, 10.358, 7.168], [2.867, 2.865, 5.49], [10.083, 4.404, 7.823], [9.795, 4.608, 6.212], [2.537, 8.238, 8.572], [8.018, 4.246, 9.684], [1.362, 2.436, 5.978], [9.289, 8.594, 11.847], [4.814, 0.347, 11.076], [9.0, 10.304, 5.644], [7.914, 6.84, 10.522], [5.268, 10.115, 8.747], [1.043, 3.939, 8.4], [8.203, 4.44, 5.861], [8.813, 9.075, 9.281], [7.212, 4.814, 12.117], [0.689, 2.242, 11.996], [0.923, 8.813, 10.424], [4.459, 1.349, 6.864], [9.254, 0.792, 12.97], [0.972, 0.906, 5.588], [4.93, 7.962, 10.213], [0.024, 10.211, 6.166], [1.86, 4.7, 12.071], [4.045, 9.175, 6.635], [4.905, 1.983, 11.164], [6.815, 3.069, 7.644], [0.403, 8.743, 5.645], [2.076, 5.134, 8.005], [9.358, 0.05, 8.856], [3.682, 5.298, 8.227], [0.218, 3.483, 5.451], [10.279, 6.094, 5.762], [7.656, 1.917, 5.525], [4.895, 6.323, 10.415], [9.741, 5.147, 11.514], [7.502, 3.339, 14.271], [3.354, 2.556, 11.332], [0.621, 7.326, 6.385], [3.546, 5.664, 9.807], [5.839, 2.457, 12.423], [5.433, 9.542, 10.252], [6.904, 9.354, 10.914], [2.228, 7.192, 6.174], [0.417, 8.575, 11.964], [4.264, 2.882, 6.336], [7.805, 0.562, 6.39], [8.265, 0.832, 7.935], [9.68, 1.623, 11.698], [5.644, 2.717, 9.9], [5.856, 5.344, 9.396], [6.435, 10.212, 6.386], [4.238, 3.925, 7.593], [0.706, 5.79, 11.516], [4.31, 6.599, 7.473], [1.011, 6.312, 10.038], [3.308, 7.849, 7.183], [1.849, 3.148, 11.349], [1.161, 7.721, 9.239], [9.698, 0.917, 10.204], [7.058, 3.302, 6.073], [8.219, 8.444, 10.657], [0.834, 7.066, 12.48], [5.545, 3.432, 5.456], [0.199, 7.421, 7.97], [8.455, 2.693, 11.745], [9.729, 9.049, 18.82], [1.835, 6.97, 20.228], [4.201, 3.671, 23.023], [0.319, 3.674, 24.497], [5.638, 9.055, 20.448], [5.505, 5.292, 20.394], [5.616, 5.426, 22.54], [3.087, 5.421, 22.735], [2.761, 0.17, 24.546], [8.588, 7.262, 17.126], [6.865, 1.92, 24.123], [0.616, 5.404, 20.479], [8.338, 5.421, 22.735], [6.866, 8.92, 24.123], [8.045, 4.441, 17.051], [4.031, 0.32, 17.102], [10.357, 3.068, 16.534], [8.01, 7.169, 24.547], [5.57, 3.674, 24.495], [5.614, 1.924, 22.538], [3.793, 2.859, 15.511], [1.616, 8.918, 24.125], [0.007, 0.384, 15.888], [7.853, 10.178, 17.28], [1.615, 5.42, 24.126], [4.202, 7.171, 23.024], [1.89, 8.986, 18.748], [7.329, 5.687, 19.591], [1.615, 1.92, 24.123], [0.32, 0.174, 24.496], [6.005, 0.381, 18.737], [9.453, 3.671, 23.023], [9.452, 7.172, 23.023], [0.319, 7.175, 24.499], [0.365, 1.925, 22.54], [9.7, 0.125, 20.854], [1.689, 0.284, 20.538], [8.643, 7.117, 19.045], [8.516, 3.842, 19.093], [3.088, 8.92, 22.735], [5.409, 4.133, 16.332], [8.163, 0.02, 19.295], [8.011, 0.17, 24.546], [1.365, 1.29, 18.265], [9.315, 8.954, 16.528], [6.738, 3.299, 19.772], [2.76, 7.168, 24.548], [3.087, 1.923, 22.734], [4.855, 7.157, 20.921], [8.337, 8.922, 22.735], [3.166, 0.05, 19.002], [2.761, 3.67, 24.549], [9.81, 7.204, 20.849], [9.451, 0.172, 23.022], [4.289, 0.104, 20.861], [5.525, 1.831, 20.401], [6.937, 0.327, 20.892], [4.201, 0.172, 23.022], [5.569, 0.175, 24.496], [0.366, 5.425, 22.541], [8.338, 1.922, 22.733], [5.569, 7.174, 24.499], [0.63, 8.963, 20.317], [0.366, 8.924, 22.539], [5.88, 9.399, 15.834], [2.638, 3.349, 17.071], [6.866, 5.42, 24.125], [5.616, 8.924, 22.54], [9.658, 3.699, 20.874], [7.356, 8.552, 19.649], [8.011, 3.67, 24.548], [0.403, 1.841, 20.31], [5.465, 1.674, 15.429], [10.098, 10.202, 14.072], [6.999, 3.436, 16.065], [0.776, 8.269, 15.92], [4.51, 3.644, 21.008], [9.904, 5.403, 18.9], [2.111, 1.81, 15.093], [1.585, 3.66, 19.942], [3.12, 3.699, 18.836], [3.974, 5.374, 19.07], [4.813, 6.034, 11.983], [0.983, 1.818, 16.533], [4.328, 8.732, 18.946], [3.527, 5.542, 13.122], [7.226, 2.018, 17.06], [1.843, 6.876, 15.637], [3.113, 7.304, 18.882], [2.99, 6.915, 14.204], [0.972, 9.607, 13.031], [8.882, 9.032, 14.688], [3.754, 4.052, 14.048], [0.897, 5.493, 15.465], [2.79, 6.726, 17.147], [3.909, 2.05, 19.149], [9.24, 1.905, 19.045], [5.828, 0.307, 16.732]]}, "structure_after_r2SCAN": {"cell_angstrom": [10.5, 10.5, 30.0], "elements": "O Si Si O O Si Si O O Si O O Si O O O O O Si O O O O O O O O O Si O O Si O O O Si Si O O O Si O O O Si O O Si O O Si Si Si O Si O O O O Si O O Si Si Si O Si Si O O O O O O Hf O Hf Hf O O O O Hf Hf O Hf O O O O O O Hf Hf O O Hf Hf O O Hf O O Hf Hf O O O O Hf Hf O O Hf O O Hf O O O O O Hf O O Hf O Hf O Hf O O O O Hf O O O Hf O O O O Hf O Ga Mo O O O O O Ga O O Mo O Ga O Mo Ga O O O O O O O O Mo", "tags": "01110100000101101000111101010101000000001111011110100011100101011101100111221122212122111222121122112212222111121121112212121211122222121122112111111111111111111111111111", "positions_angstrom": [[0.079, 10.281, 7.804], [7.257, 3.148, 12.636], [8.266, 5.224, 10.969], [1.188, 3.502, 9.923], [1.404, 2.57, 7.6], [6.564, 3.802, 9.116], [5.028, 10.358, 7.168], [2.867, 2.865, 5.49], [10.083, 4.404, 7.823], [9.795, 4.608, 6.212], [2.537, 8.238, 8.572], [8.027, 4.182, 9.729], [1.362, 2.436, 5.978], [9.33, 8.558, 11.816], [4.827, 0.292, 11.076], [9.0, 10.304, 5.644], [7.95, 6.781, 10.552], [5.268, 10.115, 8.747], [1.043, 3.939, 8.4], [8.203, 4.44, 5.861], [8.819, 9.054, 9.26], [7.286, 4.712, 12.178], [0.714, 2.164, 11.996], [0.957, 8.768, 10.425], [4.459, 1.349, 6.864], [9.344, 0.688, 13.073], [0.972, 0.906, 5.588], [4.945, 7.915, 10.23], [0.024, 10.211, 6.166], [1.899, 4.623, 12.054], [4.045, 9.175, 6.635], [4.907, 1.928, 11.131], [6.815, 3.069, 7.644], [0.403, 8.743, 5.645], [2.076, 5.134, 8.005], [9.358, 0.05, 8.856], [3.682, 5.298, 8.227], [0.218, 3.483, 5.451], [10.279, 6.094, 5.762], [7.656, 1.917, 5.525], [4.927, 6.272, 10.422], [9.786, 5.072, 11.522], [7.492, 3.072, 14.267], [3.358, 2.501, 11.276], [0.621, 7.326, 6.385], [3.567, 5.64, 9.809], [5.828, 2.398, 12.398], [5.451, 9.498, 10.241], [6.924, 9.296, 10.891], [2.228, 7.192, 6.174], [0.458, 8.511, 11.959], [4.264, 2.882, 6.336], [7.805, 0.562, 6.39], [8.265, 0.832, 7.935], [9.715, 1.5, 11.758], [5.653, 2.672, 9.881], [5.887, 5.314, 9.396], [6.435, 10.212, 6.386], [4.238, 3.925, 7.593], [0.745, 5.734, 11.513], [4.31, 6.599, 7.473], [1.022, 6.271, 10.031], [3.308, 7.849, 7.183], [1.847, 3.078, 11.324], [1.171, 7.688, 9.238], [9.715, 0.839, 10.24], [7.058, 3.302, 6.073], [8.25, 8.397, 10.637], [0.876, 7.004, 12.478], [5.545, 3.432, 5.456], [0.199, 7.421, 7.97], [8.461, 2.536, 11.767], [10.002, 8.244, 18.751], [2.091, 6.108, 20.174], [4.482, 2.826, 22.987], [0.6, 2.829, 24.461], [5.918, 8.211, 20.419], [5.831, 4.468, 20.367], [5.898, 4.581, 22.504], [3.368, 4.576, 22.699], [3.042, -0.675, 24.509], [8.767, 6.596, 17.007], [7.146, 1.075, 24.087], [0.816, 4.581, 20.431], [8.619, 4.577, 22.699], [7.147, 8.075, 24.087], [8.069, 3.808, 17.038], [4.396, -0.528, 17.062], [10.482, 2.526, 17.017], [8.291, 6.325, 24.511], [5.851, 2.829, 24.459], [5.895, 1.079, 22.502], [3.835, 2.554, 15.507], [1.897, 8.074, 24.088], [0.142, -0.025, 15.942], [8.108, 9.539, 17.275], [1.897, 4.575, 24.089], [4.483, 6.327, 22.988], [2.183, 8.169, 18.751], [7.609, 4.88, 19.522], [1.896, 1.076, 24.087], [0.601, -0.671, 24.46], [6.311, -0.363, 18.733], [9.734, 2.826, 22.987], [9.733, 6.328, 22.987], [0.6, 6.331, 24.463], [0.646, 1.08, 22.503], [9.984, -0.735, 20.843], [1.96, -0.525, 20.489], [8.901, 6.3, 18.922], [8.803, 2.973, 18.907], [3.369, 8.075, 22.699], [5.452, 3.784, 16.332], [8.436, -0.806, 19.308], [8.292, -0.675, 24.51], [1.657, 0.532, 18.238], [9.506, 8.304, 16.463], [7.048, 2.484, 19.741], [3.041, 6.323, 24.512], [3.368, 1.078, 22.698], [5.141, 6.319, 20.892], [8.618, 8.077, 22.699], [3.456, -0.767, 18.966], [3.043, 2.825, 24.512], [10.061, 6.377, 20.786], [9.732, -0.673, 22.986], [4.569, -0.725, 20.812], [5.833, 1.011, 20.366], [7.207, -0.525, 20.896], [4.482, -0.673, 22.986], [5.85, -0.67, 24.46], [0.648, 4.581, 22.504], [8.619, 1.077, 22.697], [5.85, 6.33, 24.462], [0.886, 8.135, 20.271], [0.647, 8.079, 22.503], [6.338, 9.205, 15.481], [2.801, 2.736, 17.207], [7.147, 4.575, 24.088], [5.897, 8.079, 22.504], [9.908, 2.888, 20.806], [7.63, 7.725, 19.599], [8.293, 2.825, 24.511], [0.665, 1.023, 20.319], [5.508, 1.382, 15.575], [10.165, 10.003, 14.118], [6.952, 2.916, 16.026], [1.0, 7.75, 16.058], [4.774, 2.82, 20.945], [10.148, 4.594, 18.814], [2.161, 1.47, 15.144], [1.863, 2.832, 20.01], [3.424, 2.902, 18.975], [4.283, 4.59, 19.056], [4.862, 5.904, 11.977], [1.153, 1.322, 16.674], [4.619, 7.901, 18.91], [3.613, 5.268, 13.085], [7.413, 1.431, 17.007], [2.008, 6.339, 15.677], [3.413, 6.457, 18.878], [3.101, 6.588, 14.244], [1.041, 9.54, 13.01], [9.157, 8.6, 14.621], [3.765, 3.776, 14.042], [1.032, 4.999, 15.351], [2.983, 5.958, 17.128], [4.212, 1.234, 19.086], [9.504, 1.038, 19.074], [6.144, -0.198, 16.724]]}, "run_times": ["melt and quench of 2 cells with the learned potential PET-MAD, 64 runs (170 atoms): 2,516 to 6,238 s each on 4 vCPUs (AMD EPYC, Intel Xeon).", "r²SCAN relaxation, 128 runs (170 atoms): 104 to 777 s each on 16 vCPUs (AMD EPYC, Intel Xeon).", "HSE06 single point, 4 runs (170 atoms): 717 to 987 s each on 16 vCPUs (AMD EPYC, Intel Xeon)."]}